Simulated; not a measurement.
{"formula": "In4As3P", "space_group": "P-43m", "property": "second-order optical susceptibility", "method": {"name": "r²SCAN perturbation theory to third order, for the electrons at low frequency with the ions held, on the structure from r²SCAN+rVV10", "program": "The DFT code, with our own scripts for the figures over directions", "known_error": "The error of these figures isn't known, since our tests against measurement counted no such run."}, "notes": ["The response has local fields but no excitons, and keeps r²SCAN's own gap, which is about 0.4 eV on its k-mesh, though a mesh can miss the band edges.", "A direction in square brackets is a lattice vector's."], "caution": "Some of these results are doubtful; see the notes after them.", "structure": {"cell": {"a": 6.032}, "sites": [["In", "4e", 0.246, 0.246, 0.246], ["As", "3c", 0, 0.5, 0.5], ["P", "1a", 0, 0, 0]], "relaxed_in": "r²SCAN+rVV10", "starting_structure": "an ordered model of a disordered alloy, made by putting other elements into a structure from the Materials Project or the Crystallography Open Database and relaxing it with the learned potential PET-OMat"}, "values": {"powder_d_pm_per_V": null, "largest_d_with_pump_and_harmonic_polarised_alike_pm_per_V": null}, "ground_state": {"method": "r²SCAN+rVV10", "program": "dft", "energy_above_hull_meV_per_atom": 3, "magnetic_order": "none"}, "notes_on_the_results": {"notes": ["This run failed a check, so its figures are only in these notes, as calculated, and aren't given as values. In r²SCAN+rVV10 the least direct gap is only 0.35 eV, which is too small for us to rely on a response of third order.", "d = χ⁽²⁾/2 in pm/V, with x, y and z along a, b and c: d₁₄ = −211, and symmetry gives the rest.", "Kurtz and Perry's root mean square over orientations, as for a powder, is 179 pm/V. With the pump and its harmonic polarised alike, d reaches 244 pm/V, along [111].", "The electrons' refractive index at low frequency is 3.475. Miller's ratio, the powder's d over the cube of the mean susceptibility of 11.1, is 0.132 pm/V. The run bounds its own numerical error at 0.46 pm/V in an entry of d.", "The remaining notes are on the crystal's structure and ground state.", "In r²SCAN+rVV10, a gap as narrow as this crystal's is often half the real one, or less."]}, "run_times": {"this_property": ["r²SCAN DFPT Raman tensors and χ⁽²⁾ with their ground state (8 atoms, 4×4×4 k-mesh, 9×9×9 k-mesh for the density and further k-points of its own for the field's response): 3.4 min on 16 vCPUs (AMD EPYC)."]}}